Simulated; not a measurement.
{"formula": "Hf5Co6Al", "space_group": "Immm", "property": "relaxed structure and formation energy", "method": {"name": "r²SCAN", "program": "dft", "known_error": "On magnetic metals in our tests, it missed measured formation enthalpies by 0.08 eV per atom and volumes by 2% on average. Its competing phases and elements may have used any of our builds. Put on one zero, their energies agreed within 0.13 meV per atom in nine of ten, but about one magnetic run in fifty ended in another state."}, "notes": ["A learned potential took the relaxation's first steps, and DFT finished it. No distortion of lower symmetry was looked for, except any that an order of spins or orbitals brings, so the crystal may be unstable against one.", "The values with spin–orbit coupling rest on a further run, with no atom moved and the spins started along c. All the others leave it out.", "The hull is built from a list of measured and predicted phases of these elements, in the same method. Most of those were relaxed by a learned potential and then loosely by DFT, which in a few left the potential's cell as it was.", "In our tests the cohesive energies of 22 transition metals missed by 0.4 eV per atom on average, and a compound carries its elements' errors in proportion.", "The states at the Fermi level are averaged over about 0.1 eV.", "A label such as Hf1 counts that element's sites, in the structure's order.", "The formation energy is relative to hcp Hf, ferromagnetic fcc Co (lower in r²SCAN than its usual form) and fcc Al.", "Our list of phases has no other structure of this formula, so none was compared.", "r²SCAN puts the magnetic metals Cr, Fe and Co too low in energy beside many of their compounds, so one that has been made can seem unstable, most of all where that element is among its competing phases. In our tests, the formation energies of CoSb, Co₂P, Zr₂Co, HfCo₂, FeGe, FeSi and Cr₃Si lay about 0.1 to 0.2 eV per atom above measured ones, but those of Pt's alloys with Cr or Fe (CrPt₃, FePt, FePt₃ and Fe₃Pt) lay about as far below.", "r²SCAN can give a metal moments that are too large, or that the real one lacks, and can choose the wrong order."], "values": {"formation_energy_eV_per_atom": -0.433, "energy_above_hull_meV_per_atom": 26, "cohesive_energy_eV_per_atom": 5.75, "band_gap_eV": 0.0, "states_at_fermi_level_per_eV_per_atom": 0.32, "unenhanced_sommerfeld_coefficient_mJ_per_K2_per_mol_of_atoms": 0.76, "density_g_per_cm3": 11.58, "volume_Å3_per_atom": 15.21, "magnetic_order": "ferromagnetic", "kind_of_order_is_decided_in_this_method": true, "net_moment_μB_per_formula_unit": 5.02, "formation_energy_with_spin_orbit_eV_per_atom": -0.442, "band_gap_with_spin_orbit_eV": 0.0, "states_at_fermi_level_with_spin_orbit_per_eV_per_atom": 0.32, "dimensions_of_bonding": 3, "is_polar": false, "nearest_neighbours_Å": {"Hf–Co": 2.64, "Co–Al": 2.71}, "neighbours": {"Hf1": "8 Co (4 at 2.69 and 4 at 2.70 Å), 2 Al at 3.13 Å and 4 Hf at 3.14 Å", "Hf2": "8 Co (2 at 2.64, 4 at 2.71 and 2 at 2.78 Å), 2 Al at 3.05 Å and 4 Hf (2 at 3.13 and 2 at 3.17 Å)", "Hf3": "8 Co (2 at 2.68, 4 at 2.70 and 2 at 2.71 Å) and 6 Hf (2 at 3.13, 2 at 3.14 and 2 at 3.17 Å)", "Co1": "6 Hf (2 at 2.64, 2 at 2.69 and 2 at 2.71 Å), 2 Al at 2.72 Å and 6 Co (1 at 3.07, 4 at 3.12 and 1 at 3.18 Å)", "Co2": "7 Hf at 2.68 to 2.78 Å, 1 Al at 2.71 Å and 6 Co (1 at 3.11, 4 at 3.12 and 1 at 3.14 Å)", "Al": "8 Co (4 at 2.71 and 4 at 2.72 Å) and 6 Hf (4 at 3.05 and 2 at 3.13 Å)"}, "lowest_mixture_of_other_formulas": [{"formula": "HfCo", "space_group": "Pm-3m", "share_of_atoms": 0.667, "formation_energy_eV_per_atom": -0.412, "structure_is_from": "the Materials Project"}, {"formula": "Co2HfAl", "space_group": "Fm-3m", "share_of_atoms": 0.333, "formation_energy_eV_per_atom": -0.554, "structure_is_from": "the Materials Project"}], "energy_above_that_mixture_meV_per_atom": 26}, "structure": {"cell": {"a": 4.409, "b": 6.251, "c": 13.248}, "sites": [["Hf", "2a", 0, 0, 0], ["Hf", "4i", 0, 0, 0.3408], ["Hf", "4j", 0.5, 0, 0.169], ["Co", "4h", 0, 0.2545, 0.5], ["Co", "8l", 0, 0.2492, 0.1666], ["Al", "2d", 0.5, 0, 0.5]], "relaxed_in": "r²SCAN", "before_relaxation": {"source": "a calculated one from the Alexandria database", "space_group": "Immm", "cell": {"a": 4.398, "b": 6.235, "c": 13.258}, "sites": [["Hf", "2a", 0, 0, 0], ["Hf", "4i", 0, 0, 0.3418], ["Hf", "4j", 0.5, 0, 0.1695], ["Co", "4h", 0, 0.2549, 0.5], ["Co", "8l", 0, 0.2489, 0.1662], ["Al", "2d", 0.5, 0, 0.5]]}}, "run_times": {"relaxation_and_ground_state": ["The learned potential PET-OMat, first guess at the structure, which DFT may not use (12 atoms): 8 s on 4 vCPUs (AMD EPYC).", "r²SCAN single point, 8 runs (12 atoms): from 29 s (200 k-points, light settings) to 1.9 min (200 k-points, spin-polarised, light settings) on 4 vCPUs (Intel Xeon), summing to 8.8 min.", "r²SCAN single point, 17 runs (spin-polarised): from 10 s (24 atoms, 100 k-points, light settings) to 2.6 min (24 atoms, 240 k-points) on 16 vCPUs, summing to 15 min.", "r²SCAN relaxation, 6 runs (spin-polarised): from 14 s (12 atoms, 192 k-points, 5 steps) to 2.6 min (24 atoms, 120 k-points, 5 steps) on 16 vCPUs, summing to 7.7 min.", "r²SCAN single point with band energies (12 atoms, 480 k-points, bands at 220 k-points, spin-polarised): 97 s on 16 vCPUs (Intel Xeon).", "r²SCAN single point with density of states (12 atoms, 135 k-points, 1,080-point k-mesh for the density of states, spin-polarised): 19 s on 16 vCPUs (AMD EPYC).", "r²SCAN+SOC single point with density of states (12 atoms, 135 k-points, 1,080-point k-mesh for the density of states): 2.8 min on 16 vCPUs (Intel Xeon).", "Together these used 7.9 vCPU-hours."]}}